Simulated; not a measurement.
{"formula": "BaHgS2", "space_group": "Pmc2_1", "property": "relaxed structure and ground state", "method": {"name": "vdW-DF3-opt2", "program": "VASP 6.6.1", "in_general": "The crystal is relaxed with density functional theory in VASP, a plane-wave PAW code, using vdW-DF3-opt2, a nonlocal van der Waals functional, with spin. DFT starts from a learned potential's guess (PET-MAD or PET-OMat) where that lies near the starting structure, and from the starting structure too where the guess goes far. A few collinear magnetic orders are tried wherever a moment survives, and the relaxation keeps the starting symmetry unless such an order lowers it. All this is at 0 K, for perfectly ordered crystals, without zero-point energy, spin–orbit coupling or a Hubbard U. VASP gives the energies, forces and stresses, and our own optimiser moves the atoms and the cell, with the stress corrected for the finite cutoff."}, "values": {"volume_Å3_per_atom": 27.65, "density_g_per_cm3": 6.04, "formation_energy_eV_per_atom": -1.264, "band_gap_eV": 1.11, "least_direct_gap_eV": 1.16, "magnetic_order": "none"}, "structure": {"cell": {"a": 4.213, "b": 14.348, "c": 7.318}, "sites": [["Ba", "2a", 0, 0.1017, 0], ["Ba", "2a", 0, 0.3913, 0.3237], ["Hg", "2b", 0.5, 0.1429, 0.5033], ["Hg", "2b", 0.5, 0.3524, 0.842], ["S", "2a", 0, 0.2256, 0.62], ["S", "2b", 0.5, 0.0154, 0.2735], ["S", "2b", 0.5, 0.261, 0.1118], ["S", "2b", 0.5, 0.4701, 0.6145]], "relaxed_in": "vdW-DF3-opt2", "starting_structure": "a measured one from the Crystallography Open Database", "before_relaxation": {"space_group": "Pmc2_1", "cell": {"a": 4.217, "b": 14.409, "c": 7.335}, "sites": [["Ba", "2a", 0, 0.102, 0], ["Ba", "2a", 0, 0.391, 0.3233], ["Hg", "2b", 0.5, 0.1409, 0.5019], ["Hg", "2b", 0.5, 0.351, 0.8359], ["S", "2a", 0, 0.222, 0.6129], ["S", "2b", 0.5, 0.0164, 0.2757], ["S", "2b", 0.5, 0.2628, 0.1047], ["S", "2b", 0.5, 0.4682, 0.6138]]}}, "measured": ["Measured at an unlisted temperature: a = 4.217 Å, b = 14.409 Å and c = 7.335 Å (Wu et al., Inorganic Chemistry, 2015; COD 4342638). The relaxed volume is 0.8% smaller. In the measured cell, the relaxed fractional coordinates put every atom within 0.07 Å of its measured place."], "notes_on_the_results": {"notes": ["Relaxed BaHgS₂: space group Pmc2_1, 16 atoms in the primitive cell, 27.65 Å³ per atom, 6.04 g/cm³", "Neighbours: Ba1 has 7 S (4 at 3.16, 2 at 3.21 and 1 at 3.30 Å). Ba2 has 7 S (2 at 3.20, 3 at 3.22 and 2 at 3.28 Å). Hg1 has 4 S (1 at 2.48, 2 at 2.56 and 1 at 3.01 Å) [HgS₄, with angles of 84, 97, 110 and 124°; 1 more S at 3.33 Å]. Hg2 has 5 S (2 at 2.37, 2 at 3.22 and 1 at 3.23 Å, the nearest two 168° apart). S1 has 4 Hg (2 at 2.56 and 2 at 3.22 Å, the nearest two 110° apart) and 2 Ba at 3.22 and 3.30 Å. S2 and S4 have 2 Hg (1 at 2.37 to 2.48 and 1 at 3.01 to 3.23 Å) and 4 Ba at 3.16 to 3.28 Å. S3 has 1 Hg at 2.37 Å and 4 Ba (2 at 3.21 and 2 at 3.22 Å). The shortest Hg–Hg distance is 3.90 Å.", "Formation energy: −1.264 eV per atom, from bcc Ba (space group Im-3m), bcc Hg (space group Im-3m; vdW-DF3-opt2 puts this form 17 meV per atom lower than α-Hg) and orthorhombic S₈ (space group Fddd).", "Magnetism: no moments survive from a start with parallel spins.", "Band gap (vdW-DF3-opt2): 1.11 eV, indirect, from a point near k = (0.05, 0, 0) to the zone-boundary point k = (0, 0.5, 0). At their nearest, the two edges' k-points lie 0.23 Å⁻¹ apart. The least direct gap is 1.16 eV, at the zone-boundary point k = (0, 0.5, 0). Here k is in the reciprocal axes of the conventional cell."]}, "run_times": {"this_calculation": ["VASP, vdW-DF3-opt2 single point, 2 runs (16 atoms): 87 s (12 k-points, spin-polarised, light settings) and 2.0 min (60 k-points) on 32 vCPUs.", "The learned potential PET-OMat, finite-difference Hessian to precondition DFT's relaxation (16 atoms): 7 s on 4 vCPUs (AMD EPYC).", "VASP, vdW-DF3-opt2 relaxation (16 atoms, 12 k-points, 4 steps): 2.6 min on 32 vCPUs (AMD EPYC).", "VASP, vdW-DF3-opt2 single point with band energies (16 atoms, 24 k-points, bands at 59 k-points): 2.9 min on 32 vCPUs (AMD EPYC).", "Together these used 4.8 vCPU-hours."]}}